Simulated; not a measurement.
{"formula": "CuGa2AsS2", "space_group": "I-4m2", "property": "relaxed structure and formation energy", "method": {"name": "r²SCAN", "program": "dft", "known_error": "On compounds other than oxides and halides in our tests, it missed measured formation enthalpies by 0.06 eV per atom and volumes by 1.6% on average. Its competing phases and elements may have used one too. Put on one zero, their energies agreed within 0.13 meV per atom in nine of ten, but about one magnetic run in fifty ended in another state."}, "notes": ["A learned potential took the relaxation's first steps, and DFT finished it. No distortion of lower symmetry was looked for, except any that an order of spins or orbitals brings, so the crystal may be unstable against one.", "The hull is built from a list of measured and predicted phases of these elements, in the same method. Most of those were relaxed by a learned potential and then loosely by DFT, which in a few left the potential's cell as it was.", "In our tests the cohesive energies of 22 transition metals missed by 0.4 eV per atom on average, and a compound carries its elements' errors in proportion.", "Our list of phases has no other structure of this formula, so none was compared.", "r²SCAN puts Cu's and Ag's filled d levels too high, so such a compound's gap is typically 0.6 to 1.1 eV too narrow, and can close."], "caution": "Some of these results are doubtful; see the notes after them.", "structure": {"cell": {"a": 3.841, "c": 16.24}, "sites": [["Cu", "2a", 0, 0, 0], ["Ga", "4e", 0, 0, 0.3393], ["As", "2c", 0, 0.5, 0.25], ["S", "4f", 0, 0.5, 0.5782]], "relaxed_in": "r²SCAN", "before_relaxation": {"source": "a calculated one, made by putting other elements into a structure from the Materials Project or the Crystallography Open Database and relaxing it with the learned potential PET-OMat", "space_group": "I-4m2", "cell": {"a": 3.896, "c": 16.337}, "sites": [["Cu", "2a", 0, 0, 0], ["Ga", "4e", 0, 0, 0.34], ["As", "2c", 0, 0.5, 0.25], ["S", "4f", 0, 0.5, 0.5769]]}}, "values": {"formation_energy_eV_per_atom": -0.587, "energy_above_hull_meV_per_atom": 39, "cohesive_energy_eV_per_atom": 3.65, "band_gap_eV": 0.4, "gap_is_direct": true, "least_direct_gap_eV": 0.4, "density_g_per_cm3": 4.74, "volume_Å3_per_atom": 19.97, "magnetic_order": "none", "dimensions_of_bonding": 3, "is_polar": false, "nearest_neighbours_Å": {"Cu–S": 2.3, "Ga–S": 2.34, "Ga–As": 2.41}, "neighbours": {"Cu": "4 S at 2.30 Å [CuS₄ tetrahedron]", "Ga": "2 S at 2.34 Å and 2 As at 2.41 Å [GaS₂As₂ tetrahedron]", "As": "4 Ga at 2.41 Å", "S": "2 Cu at 2.30 Å and 2 Ga at 2.34 Å"}, "shortest_distances_of_other_pairs_Å": {"Cu–Ga": 3.77, "Cu–Cu": 3.84, "Ga–Ga": 3.84}, "lowest_mixture_of_other_formulas": [{"formula": "CuGaS2", "space_group": "I-42d", "share_of_atoms": 0.667, "formation_energy_eV_per_atom": -0.712, "structure_is_from": "the Materials Project"}, {"formula": "GaAs", "space_group": "F-43m", "share_of_atoms": 0.333, "formation_energy_eV_per_atom": -0.454, "structure_is_from": "the Materials Project"}], "energy_above_that_mixture_meV_per_atom": 39}, "notes_on_the_results": {"notes": ["With a gap as narrow as this crystal's, r²SCAN can put the wrong valley lowest, as it does in Ge.", "Through its 4 S, Cu shares corners with 4 Cu (Cu–S–Cu 113°) and 8 Ga. Through its 2 As and 2 S, Ga shares corners with 4 Cu and 8 Ga (Ga–S/As–Ga 106 to 111°).", "The formation energy is relative to fcc Cu, α-Ga, black As (not its usual form) and orthorhombic S₈.", "No moments survive from a start with parallel spins.", "The band gap is direct, at Γ."]}, "run_times": {"relaxation_and_ground_state": ["r²SCAN single point, 5 runs (6 atoms): from 5 s (72 k-points, spin-polarised) to 10 s (512 k-points) on 4 vCPUs (AMD EPYC), summing to 35 s.", "r²SCAN relaxation (6 atoms, 144 k-points, 5 steps): 8 s on 4 vCPUs (AMD EPYC).", "r²SCAN single point with band energies, 3 runs (6 atoms, 243 k-points): from 7 s (bands at 3 k-points) to 12 s (bands at 127 k-points) on 4 vCPUs (AMD EPYC), summing to 26 s.", "Together these used 4.6 vCPU-minutes."]}}